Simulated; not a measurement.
{"formula": "NiO2", "space_group": "P-3m1", "property": "self-trapping of a carrier as a small polaron", "of": {"carrier": "hole"}, "method": {"name": "r²SCAN+rVV10 supercell at one k-point, searched from several distortions in PBEsol, with the carrier's self-interaction avoided by taking its energy from an orbital of the distorted, neutral cell and its forces from a run with a twentieth of it", "program": "VASP 6.6.1, with our DFT code for the permittivities", "known_error": "In 34 cases in oxides and halides, of which only three were free holes, it agreed with measurement on whether a carrier traps itself."}, "notes": ["The remaining notes are on the crystal's structure and ground state.", "The gap in r²SCAN+rVV10 is typically 20 to 30% too narrow, by our tests."], "values": {"trapping_energy_eV": 0.0}, "structure": {"cell": {"a": 2.772, "c": 4.335}, "sites": [["Ni", "1a", 0, 0, 0], ["O", "2d", "1/3", "2/3", 0.2168]], "relaxed_in": "r²SCAN+rVV10", "starting_structure": "a calculated one from the Materials Project"}, "ground_state": {"method": "r²SCAN+rVV10", "program": "our DFT code", "energy_above_hull_meV_per_atom": 19, "magnetic_order": "none"}, "notes_on_the_results": {"notes": ["The supercell has 72 atoms, and its images lie 9.6 Å apart. In that cell, at one mean-value k-point, away from Γ, VASP relaxed five starting distortions with PBEsol, in which none bound the hole, and then the likeliest of them with r²SCAN+rVV10. In r²SCAN+rVV10, at that k-point, the undistorted cell's highest filled orbital is 53% on Ni and 47% on O, counting only what lies within spheres about the atoms.", "No self-trapped hole was found. From the likeliest starting structure it spread too far to count as localised in both functionals, even when the forces that it exerts on the atoms were artificially increased. So the trapping energy is given as 0. A large polaron, wider than the cell, isn't ruled out.", "A starting distortion around a single atom was calculated for Ni and O. The ions of Ni are kept low-spin, and the method hasn't been tested on them."]}, "run_times": {"this_property": ["Our DFT code, r²SCAN single point, 2 runs (3 atoms): 4 s (384 k-points) and 4 s (1,521 k-points) on 4 vCPUs (AMD EPYC).", "Our DFT code, r²SCAN single point with band energies, 2 runs (3 atoms, 384 k-points): 4 s (bands at 256 k-points) and 4 s (bands at 31 k-points) on 4 vCPUs (AMD EPYC).", "Our DFT code, r²SCAN DFPT Γ-point phonons, permittivity and Born charges with their ground state (3 atoms, 847 k-points, further k-points of its own for the field's response): 17 s on 4 vCPUs (AMD EPYC)."]}}